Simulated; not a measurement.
{"formula": "La8As4Se3", "space_group": "C2/m", "property": "relaxed structure and formation energy", "method": {"name": "r²SCAN+rVV10", "program": "dft"}, "notes": ["A learned potential took the relaxation's first steps, and DFT finished it. No distortion of lower symmetry was looked for, except any that an order of spins or orbitals brings, so the crystal may be unstable against one.", "The hull is built from a list of measured and predicted phases of these elements, in the same method. Most of those were relaxed by a learned potential and then loosely by DFT, which in a few left the potential's cell as it was.", "The states at the Fermi level are averaged over about 0.1 eV.", "A label such as La1 counts that element's sites, in the structure's order.", "The formation energy is relative to double hcp La, grey As and trigonal Se.", "Our list of phases has no other structure of this formula, so none was compared."], "values": {"formation_energy_eV_per_atom": -1.895, "energy_above_hull_meV_per_atom": 44, "cohesive_energy_eV_per_atom": 5.51, "band_gap_eV": 0.0, "states_at_fermi_level_per_eV_per_atom": 0.5, "unenhanced_sommerfeld_coefficient_mJ_per_K2_per_mol_of_atoms": 1.18, "density_g_per_cm3": 6.0, "volume_Å3_per_atom": 30.38, "magnetic_order": "none", "dimensions_of_bonding": 3, "is_polar": false, "nearest_neighbours_Å": {"La–As": 3.0, "La–Se": 3.05}, "neighbours": {"La1": "3 As (1 at 3.02 and 2 at 3.05 Å) and 2 Se at 3.06 Å [LaAs₃Se₂ square pyramid]", "La2": "3 As (1 at 3.02 and 2 at 3.06 Å) and 3 Se (2 at 3.05 and 1 at 3.09 Å) [LaAs₃Se₃ octahedron]", "La3": "2 As at 3.00 and 3.02 Å and 3 Se (2 at 3.06 and 1 at 3.08 Å) [LaAs₂Se₃ square pyramid]", "La4": "4 As (1 at 3.03, 1 at 3.04 and 2 at 3.06 Å) and 1 Se at 3.09 Å [LaAs₄Se square pyramid]", "As1 and As2": "6 La at 3.00 to 3.04 Å", "As3": "6 La (2 at 3.05 and 4 at 3.06 Å)", "Se1": "6 La (2 at 3.08 and 4 at 3.09 Å)", "Se2": "6 La (2 at 3.05 and 4 at 3.06 Å)"}, "lowest_mixture_of_other_formulas": [{"formula": "La2AsSe", "space_group": "R-3m", "share_of_atoms": 0.533, "formation_energy_eV_per_atom": -2.109, "structure_is_by_analogy": true}, {"formula": "La3As2Se", "space_group": "Immm", "share_of_atoms": 0.4, "formation_energy_eV_per_atom": -2.037, "structure_is_from": "Alexandria"}, {"formula": "La", "share_of_atoms": 0.067}], "energy_above_that_mixture_meV_per_atom": 44}, "structure": {"cell": {"a": 12.193, "b": 12.224, "c": 8.637, "beta": 134.93}, "sites": [["La", "4g", 0, 0.2469, 0], ["La", "4h", 0, 0.2529, 0.5], ["La", "4i", 0.2481, 0, 0.4909], ["La", "4i", 0.2516, 0, 0.0046], ["As", "2a", 0, 0, 0], ["As", "2d", 0, 0.5, 0.5], ["As", "4e", 0.25, 0.25, 0], ["Se", "2c", 0, 0, 0.5], ["Se", "4f", 0.25, 0.25, 0.5]], "relaxed_in": "r²SCAN+rVV10", "before_relaxation": {"source": "a calculated one from the Alexandria database", "space_group": "C2/m", "cell": {"a": 12.225, "b": 12.25, "c": 8.656, "beta": 134.87}, "sites": [["La", "4g", 0, 0.247, 0], ["La", "4h", 0, 0.2526, 0.5], ["La", "4i", 0.248, 0, 0.4908], ["La", "4i", 0.2514, 0, 0.0044], ["As", "2a", 0, 0, 0], ["As", "2d", 0, 0.5, 0.5], ["As", "4e", 0.25, 0.25, 0], ["Se", "2c", 0, 0, 0.5], ["Se", "4f", 0.25, 0.25, 0.5]]}}, "notes_on_the_results": {"notes": ["Through its 2 to 4 As and 1 to 3 Se, each La shares edges with 8 to 12 La, and corners with 6 to 9 La (La–As/Se–La 91 to 180°).", "No lower state came from starting with parallel or opposed spins. The first, coarse run had moments, which died in the relaxation."], "on_the_method": {"known_error": "On compounds with a large volume per atom in our tests, it missed measured formation enthalpies by 0.06 eV per atom and volumes by 1.7% on average. Its competing phases and elements may have used any of our builds. Put on one zero, their energies agreed within 0.13 meV per atom in nine of ten, but about one magnetic run in fifty ended in another state."}}, "run_times": {"relaxation_and_ground_state": ["The learned potential PET-MAD, first guess at the structure, which DFT may not use (15 atoms): 18 s on 4 vCPUs (AMD EPYC).", "r²SCAN+rVV10 single point, 11 runs (15 atoms): from 10 s (3×3×3 k-mesh, spin-polarised) to 3.5 min (4×4×4 k-mesh, spin-polarised, light settings) on 16 vCPUs, summing to 8.3 min.", "r²SCAN+rVV10 relaxation, 2 runs (15 atoms, 96 k-points, spin-polarised, 4 steps): 29 to 67 s each on 16 vCPUs.", "r²SCAN+rVV10 single point with band energies (15 atoms, 5×5×5 k-mesh, bands at 150 k-points): 31 s on 16 vCPUs (AMD EPYC).", "Together these used 2.8 vCPU-hours."]}}